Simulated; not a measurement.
{"formula": "OsGa2", "space_group": "Fddd", "property": "dielectric response", "method": {"name": "r²SCAN perturbation theory, at 0 K", "program": "dft", "known_error": "In our tests against measurements, in r²SCAN, electronic permittivities over 5, in transition metals' compounds, were typically 16% too high (12 crystals), and static ones over 40 were from 6 to 130% too high, the largest worst (8, mostly measured at room temperature)."}, "notes": ["In our tests on crystals that have gaps under 1.5 eV and no Pb or Bi, the electronic permittivity was up to 40% off.", "The indices and the reflectance, at normal incidence, hold well below the gap and above the vibrations, and the polarisability is by Clausius and Mossotti's relation. A single permittivity is a mean over directions, and the single index and the reflectance follow from the mean electronic permittivity. The principal indices are listed lowest first, and the birefringence is their spread.", "Tensors have x along a and y in the plane of a and b, and a Born tensor is that of the atom at its site's listed position, with a row for each direction of the field.", "The listed frequencies are harmonic, at Γ and transverse, with each degenerate set given once. Stability away from Γ wasn't calculated.", "The values leave out spin–orbit coupling.", "The remaining notes are on the crystal's structure and ground state.", "In an intermetallic compound, boride, carbide or silicide of a transition metal, the gap in r²SCAN can be too wide as well as too narrow."], "caution": "Some of these results are doubtful; see the notes after them.", "structure": {"origin_choice": 2, "cell": {"a": 4.718, "b": 8.256, "c": 8.706}, "sites": [["Os", "8a", 0.125, 0.125, 0.125], ["Ga", "16f", 0.125, 0.4577, 0.125]], "relaxed_in": "r²SCAN", "starting_structure": "a calculated one from the Materials Project"}, "values": {"static_permittivity": 54.4, "electronic_permittivity": 22.1, "ionic_permittivity": 32.3, "refractive_index": 4.7, "principal_refractive_indices": [4.577, 4.672, 4.839], "birefringence": 0.262, "reflectance_below_the_gap": 0.421, "electronic_polarisability_Å3_per_formula_unit": 8.86, "static_permittivity_tensor": [[77.6, 0, 0], [0, 52.1, 0], [0, 0, 33.5]], "electronic_permittivity_tensor": [[23.4, 0, 0], [0, 20.9, 0], [0, 0, 21.8]], "born_charges_e": [{"site": "Os", "mean": -6.4, "tensor": [[-7.29, 0, 0], [0, -6.41, 0], [0, 0, -5.51]]}, {"site": "Ga", "mean": 3.2, "tensor": [[3.64, 0, -0.66], [0, 3.2, 0], [-0.52, 0, 2.76]]}], "infrared_active_frequencies_cm-1": [80, 138, 156, 220, 258], "permittivity_that_each_adds": [14.6, 10.4, 2.57, 3.43, 1.31], "other_optical_frequencies_cm-1": [130, 131, 150, 162, 174, 186, 211, 243, 257, 294], "highest_polar_longitudinal_frequency_cm-1": 284}, "ground_state": {"method": "r²SCAN", "program": "dft", "energy_above_hull_meV_per_atom": 60, "magnetic_order": "none"}, "notes_on_the_results": {"notes": ["The k-mesh may be coarse for the vibrations. It wasn't refined further, since a small error in their forces would change the static permittivity by under 4%.", "The least direct gap is only 1.06 eV in r²SCAN, whose gaps are usually too narrow, so the electronic permittivity and the figures that grow with it may be too large. In our tests r²SCAN's ε∞ was 7% above measurement in GaAs, but 29% in Cu₂O, whose band edge has d states.", "Of the 32.3 that the ions add to the mean permittivity, 14.6 comes from the vibration at 80 cm⁻¹ (kinetic energy 79% Ga and 21% Os), 10.4 from that at 138 cm⁻¹ (58% Ga and 42% Os) and 3.43 from that at 220 cm⁻¹ (79% Ga and 21% Os). The polar vibrations' mean frequency, weighted by what each adds and taken over inverse squares, is 104 cm⁻¹.", "The lowest optical vibration's kinetic energy is 79% Ga and 21% Os, and the highest one's 93% Ga.", "The structure's symmetry forbids piezoelectricity.", "The remaining notes are on the crystal's structure and ground state.", "Learned potentials relaxed some other structures of this formula and put them higher, and DFT didn't calculate them, so one may still be lower."]}, "run_times": {"this_property": ["r²SCAN DFPT Γ-point phonons, permittivity and Born charges with their ground state (6 atoms, 256 k-points, further k-points of its own for the field's response): 42 s on 16 vCPUs (Intel Xeon)."]}}